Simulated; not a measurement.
{"formula": "Th4P3S", "space_group": "R-3m", "property": "relaxed structure and formation energy", "method": {"name": "r²SCAN", "program": "our DFT code", "known_error": "On compounds other than oxides and halides in our tests, it missed measured formation enthalpies by 0.06 eV per atom and volumes by 1.6% on average. Its competing phases and elements may have used any of our builds. Put on one zero, their energies agreed within 0.13 meV per atom in nine of ten, but about one magnetic run in fifty ended in another state."}, "notes": ["A learned potential took the relaxation's first steps, and DFT finished it. No distortion of lower symmetry was looked for, except any that an order of spins or orbitals brings, so the crystal may be unstable against one.", "The values with spin–orbit coupling rest on a further run, with no atom moved. All the others leave it out. In our tests on ThN and ThTe, the coupling raised the formation energy by 0.01 eV per atom in our DFT code, but by 0.06 and 0.03 in VASP.", "The hull is built from a list of measured and predicted phases of these elements, in the same method. Most of those were relaxed by a learned potential and then loosely by DFT, which in a few left the potential's cell as it was.", "In our tests the cohesive energies of Th to Cm missed by up to 1 eV per atom.", "The states at the Fermi level are averaged over about 0.1 eV.", "A label such as Th1 counts that element's sites, in the structure's order.", "The formation energy is relative to fcc Th, black P (measured enthalpies usually start from red P or else from white P, which lies higher) and orthorhombic S₈.", "Thorium has no stable isotope, so this crystal is radioactive."], "structure": {"cell": {"a": 4.132, "c": 40.278}, "sites": [["Th", "6c", 0, 0, 0.1251], ["Th", "6c", 0, 0, 0.3757], ["P", "3a", 0, 0, 0], ["P", "6c", 0, 0, 0.249], ["S", "3b", 0, 0, 0.5]], "relaxed_in": "r²SCAN", "before_relaxation": {"source": "a calculated one from the Alexandria database", "space_group": "R-3m", "cell": {"a": 4.125, "c": 40.216}, "sites": [["Th", "6c", 0, 0, 0.1251], ["Th", "6c", 0, 0, 0.3756], ["P", "3a", 0, 0, 0], ["P", "6c", 0, 0, 0.2491], ["S", "3b", 0, 0, 0.5]]}}, "values": {"formation_energy_eV_per_atom": -1.828, "energy_above_hull_meV_per_atom": 6, "cohesive_energy_eV_per_atom": 6.44, "band_gap_eV": 0.0, "states_at_fermi_level_per_eV_per_atom": 0.61, "unenhanced_sommerfeld_coefficient_mJ_per_K2_per_mol_of_atoms": 1.43, "density_g_per_cm3": 8.81, "volume_Å3_per_atom": 24.81, "magnetic_order": "none", "formation_energy_with_spin_orbit_eV_per_atom": -1.823, "band_gap_with_spin_orbit_eV": 0.0, "states_at_fermi_level_with_spin_orbit_per_eV_per_atom": 0.6, "dimensions_of_bonding": 3, "is_polar": false, "nearest_neighbours_Å": {"Th–P": 2.89, "Th–S": 2.92}, "neighbours": {"Th1": "3 P at 2.89 Å and 3 S at 2.92 Å [ThP₃S₃ octahedron]", "Th2": "6 P (3 at 2.92 and 3 at 2.93 Å) [ThP₆ octahedron]", "P1": "6 Th at 2.93 Å", "P2": "6 Th (3 at 2.89 and 3 at 2.92 Å)", "S": "6 Th at 2.92 Å"}, "lowest_mixture_of_other_formulas": [{"formula": "Th3P2S", "space_group": "Immm", "share_of_atoms": 0.5, "formation_energy_eV_per_atom": -1.862, "structure_is_from": "Alexandria"}, {"formula": "Th6P5S", "space_group": "C2/m", "share_of_atoms": 0.5, "formation_energy_eV_per_atom": -1.803, "structure_is_from": "Alexandria"}], "energy_above_that_mixture_meV_per_atom": 4}, "notes_on_the_results": {"notes": ["Through its 3 P and 3 S, Th1 shares edges with 12 Th, and corners with 6 Th (Th–P/S–Th 179 to 180°). Through its 6 P, Th2 shares edges with 12 Th, and corners with 6 Th (Th–P–Th 179 to 180°).", "The crystal lies 6 meV per atom above another structure of this formula, one built by analogy with a form of Th₄As₃S, in space group P2/c. That structure has a formation energy of −1.834 eV per atom and 24.8 Å³ per atom, and is listed with 16 atoms in its primitive cell. On its own mesh of k-points, that structure's gap is zero in r²SCAN.", "The relaxed crystal is itself among the listed phases, one from Alexandria.", "No lower state came from starting with parallel spins."]}, "run_times": {"relaxation_and_ground_state": ["The learned potential PET-MAD, first guess at the structure, which DFT may not use (8 atoms): 10 s on 4 vCPUs (AMD EPYC).", "Our DFT code, r²SCAN single point, 5 runs (8 atoms): from 7 s (64 k-points, spin-polarised) to 23 s (432 k-points) on 4 vCPUs, summing to 52 s.", "Our DFT code, r²SCAN relaxation (8 atoms, 256 k-points, 5 steps): 22 s on 4 vCPUs (Intel Xeon 6975P-C).", "Our DFT code, r²SCAN single point with band energies (8 atoms, 256 k-points, bands at 111 k-points): 17 s on 4 vCPUs (AMD EPYC 9R45).", "Our DFT code, r²SCAN single point with density of states (8 atoms, 98 k-points, 784-point k-mesh for the density of states): 13 s on 4 vCPUs (Intel Xeon 6975P-C).", "Our DFT code, r²SCAN+SOC single point with density of states (8 atoms, 98 k-points, 784-point k-mesh for the density of states): 19 s on 16 vCPUs (AMD EPYC).", "Together these used 13 vCPU-minutes."]}}